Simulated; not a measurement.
{"formula": "Cu6InGe", "space_group": "Pmm2", "property": "orbital make-up of the electronic states", "method": {"name": "r²SCAN, with Löwdin's projections of the states", "program": "our DFT code", "known_error": "In our tests on 61 crystals, our DFT code and VASP agreed within 0.05 eV on a centre and 1 point on a share nine times in ten, but another choice of orbitals often changes a share by 10 to 60% of itself, and typically moves a centre by 0.1 eV, or by 0.3 for an early metal's d and 0.7 for a metal's p."}, "notes": ["Our DFT code projects the states on free atoms' orbitals, made orthogonal by Löwdin's method, and our own script averages over energy, so counts and shares are approximate.", "A shell's centre is the mean energy of the middle 80% of its filled states, over all its element's atoms, and its marks are the means around their 10% and 90% points. Its count includes its share of the bonds, so a formally empty shell has one too.", "Energies are from the Fermi level, and states are counted down to −12 eV, or −17 for In 5s, In 5p, Ge 4s and Ge 4p. A shell may have gaps between its marks, so its centre is a mean and needn't be a level. Weight in a distant band can pull a mark far out, and the centre too.", "Densities of states are of both spins, and are converged to about 5%, except beside narrow peaks and in dips. Those at the Fermi level are averaged over about 0.1 eV, so beside a steep edge they take in its tail.", "The rest of the states lies in shells that aren't named, such as most elements' outer s, or in no orbital, as between the atoms. Most metals' empty p shells aren't projected on, so their neighbours' counts and shares take in part of that weight.", "These states are calculated without spin–orbit coupling, which would split In 5p."], "structure": {"cell": {"a": 4.227, "b": 5.425, "c": 4.572}, "sites": [["Cu", "1a", 0, 0, 0], ["Cu", "1d", 0.5, 0.5, 0.3706], ["Cu", "2g", 0, 0.2359, 0.4995], ["Cu", "2h", 0.5, 0.2346, 0.8287], ["In", "1b", 0, 0.5, 0.994], ["Ge", "1c", 0.5, 0, 0.3295]], "relaxed_in": "r²SCAN", "starting_structure": "a calculated one from the Alexandria database"}, "values": {"filled_shells": {"Cu 3d": {"electrons_per_atom": 9.8, "centre_eV": -3.29, "lower_mark_eV": -4.6, "upper_mark_eV": -2.2}, "In 5s": {"electrons_per_atom": 1.3, "centre_eV": -6.64, "lower_mark_eV": -8.9, "upper_mark_eV": -1.4}, "In 5p": {"electrons_per_atom": 2.9, "centre_eV": -3.75, "lower_mark_eV": -7.4, "upper_mark_eV": -0.6}, "Ge 4s": {"electrons_per_atom": 1.6, "centre_eV": -9.02, "lower_mark_eV": -11.3, "upper_mark_eV": -1.8}, "Ge 4p": {"electrons_per_atom": 3.4, "centre_eV": -4.17, "lower_mark_eV": -7.1, "upper_mark_eV": -0.7}}, "states_at_the_fermi_level_per_eV_per_atom": 0.29, "mean_states_per_eV_per_atom_in_ranges_from_the_fermi_level": {"−1.5 to 0 eV": 0.36, "−0.3 to 0 eV": 0.31, "0 to 0.3 eV": 0.26, "0 to 1.5 eV": 0.22}, "shares_at_the_fermi_level_percent": {"Cu 3d": 27, "In 5p": 20, "Ge 4p": 19, "In 5s": 4, "Ge 4s": 4, "the rest": 26}, "states_at_the_fermi_level_per_eV_per_atom_of_its_element": {"Cu 3d": 0.1, "In 5s": 0.095, "In 5p": 0.46, "Ge 4s": 0.084, "Ge 4p": 0.44}}, "ground_state": {"method": "r²SCAN", "program": "our DFT code", "energy_above_hull_meV_per_atom": 30, "magnetic_order": "none"}, "notes_on_the_results": {"notes": ["Within 1.5 eV of the Fermi level the density of states, per eV and atom and averaged over about 0.1 eV, is highest (0.48) at the lower end of that range. Within 1.5 eV of the Fermi level it is lowest (0.19) at +1.20 eV."]}, "run_times": {"this_property": ["Our DFT code, r²SCAN single point with density of states (8 atoms, 504 k-points, 2,688-point k-mesh for the density of states): 44 s on 16 vCPUs (AMD EPYC)."]}}